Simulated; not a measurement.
{"series": "Core levels after adsorption of MoO2Cl2 on monoclinic ZrO₂(-111)", "what_changes": "how the surface is ended", "about": "These values are gathered from the members' own records, and the series may have further members that aren't given here. A pair of members is compared in the methods that have both. The methods disagree on it if two put it in opposite orders, each by more than any stated margin, and it's otherwise too close to tell if one is within that margin. Signs are counted likewise. A percentage is null where the mean size is within the margin. Agreement between methods doesn't show that they're right.", "quantities": [{"quantity": "Mo 3d5/2 binding energy from the clean face's vacuum level, in eV", "methods_and_checks": ["Plane-wave PAW DFT in VASP 6.6.1, as the difference of total energies with and without a core hole, corrected on a surface for the hole's periodic images. Each functional takes the same structure, which r²SCAN+rVV10 in our DFT code relaxed, mostly from a learned potential's proposal. Each element's binding energies are tied to one measured line, so the functionals' agreement on their size shows little, and it's their changes between members that test them. The runs have a frozen core, and on our test molecules r²SCAN's 2p shifts of Al, Si, P and S were on average 6 to 7% larger than all-electron PySCF's, by up to 0.6 eV, and some metals' were off by as large a share or more. A small shift whose initial- and final-state parts nearly cancel can be off by a larger one. A member with unlike atoms of an element gives the sort that its note names. Unless the quantity names an element, that atom can be of another element from one member to the next, as the one that binds comes first. Outside metals each face has its own zero, its vacuum level, so a change of binding energy between faces includes that of their potentials, and spectra wouldn't show it as it stands. Members can differ in their site and coverage, and their own records have the known errors."], "members": [{"member": "bare monoclinic ZrO₂(-111)", "note": "3d5/2 of Mo in MoO2Cl2, bonded to 2 O and 2 Cl, and to 2 O of the surface; its own record has a doubt; its sort is unchecked against measurements. Its energy was slow to settle, probably as electrons drifted into a level that the hole pulls down, so every functional's value may include some or all of that transfer.", "r²SCAN": 237.38, "HSE06": 238.19, "PBEsol": 236.88}, {"member": "hydroxylated monoclinic ZrO₂(-111), with 4.5 bridging OH per nm²", "note": "3d5/2 of Mo in MoO2Cl2, bonded to 2 O and 2 Cl, and to 2 O of the surface; its own record has a doubt; its sort is unchecked against measurements. Its energy was slow to settle, probably as electrons drifted into a level that the hole pulls down, so every functional's value may include some or all of that transfer.", "r²SCAN": 237.41, "HSE06": 238.24, "PBEsol": 236.87}], "agreement": {"margin": 0.1, "all methods": {"on_each_member's_sign": {"agree": 2, "disagree": 0}, "on_each_pair's_order": {"agree": 0, "disagree": 0, "too_close_to_tell": 1}}, "HSE06 against r²SCAN": {"on_each_member's_sign": {"agree": 2, "disagree": 0}, "on_each_pair's_order": {"agree": 0, "disagree": 0, "too_close_to_tell": 1}, "mean_difference": 0.82, "mean_absolute_difference_as_percent_of_the_mean_size": 0.3, "mean_absolute_difference_in_changes_between_members_as_percent_of_their_mean_size": null}, "PBEsol against r²SCAN": {"on_each_member's_sign": {"agree": 2, "disagree": 0}, "on_each_pair's_order": {"agree": 0, "disagree": 0, "too_close_to_tell": 1}, "mean_difference": -0.52, "mean_absolute_difference_as_percent_of_the_mean_size": 0.2, "mean_absolute_difference_in_changes_between_members_as_percent_of_their_mean_size": null}}}, {"quantity": "shift from free MoO2Cl2's Mo bonded to 2 O and 2 Cl, in eV", "methods_and_checks": ["Plane-wave PAW DFT in VASP 6.6.1, as the difference of total energies with and without a core hole, corrected on a surface for the hole's periodic images. Each functional takes the same structure, which r²SCAN+rVV10 in our DFT code relaxed, mostly from a learned potential's proposal. Each element's binding energies are tied to one measured line, so the functionals' agreement on their size shows little, and it's their changes between members that test them. The runs have a frozen core, and on our test molecules r²SCAN's 2p shifts of Al, Si, P and S were on average 6 to 7% larger than all-electron PySCF's, by up to 0.6 eV, and some metals' were off by as large a share or more. A small shift whose initial- and final-state parts nearly cancel can be off by a larger one. A member with unlike atoms of an element gives the sort that its note names. Unless the quantity names an element, that atom can be of another element from one member to the next, as the one that binds comes first. Outside metals each face has its own zero, its vacuum level, so a change of binding energy between faces includes that of their potentials, and spectra wouldn't show it as it stands. Members can differ in their site and coverage, and their own records have the known errors."], "members": [{"member": "bare monoclinic ZrO₂(-111)", "note": "3d5/2 of Mo in MoO2Cl2, bonded to 2 O and 2 Cl, and to 2 O of the surface; counted from free MoO2Cl2's Mo bonded to 2 O and 2 Cl; its own record has a doubt; its sort is unchecked against measurements. Its energy was slow to settle, probably as electrons drifted into a level that the hole pulls down, so every functional's value may include some or all of that transfer.", "r²SCAN": -2.23, "HSE06": -2.08, "PBEsol": -2.26}, {"member": "hydroxylated monoclinic ZrO₂(-111), with 4.5 bridging OH per nm²", "note": "3d5/2 of Mo in MoO2Cl2, bonded to 2 O and 2 Cl, and to 2 O of the surface; counted from free MoO2Cl2's Mo bonded to 2 O and 2 Cl; its own record has a doubt; its sort is unchecked against measurements. Its energy was slow to settle, probably as electrons drifted into a level that the hole pulls down, so every functional's value may include some or all of that transfer.", "r²SCAN": -2.21, "HSE06": -2.03, "PBEsol": -2.27}], "agreement": {"margin": 0.1, "all methods": {"on_each_member's_sign": {"agree": 2, "disagree": 0}, "on_each_pair's_order": {"agree": 0, "disagree": 0, "too_close_to_tell": 1}}, "HSE06 against r²SCAN": {"on_each_member's_sign": {"agree": 2, "disagree": 0}, "on_each_pair's_order": {"agree": 0, "disagree": 0, "too_close_to_tell": 1}, "mean_difference": 0.165, "mean_absolute_difference_as_percent_of_the_mean_size": 7.4, "mean_absolute_difference_in_changes_between_members_as_percent_of_their_mean_size": null}, "PBEsol against r²SCAN": {"on_each_member's_sign": {"agree": 2, "disagree": 0}, "on_each_pair's_order": {"agree": 0, "disagree": 0, "too_close_to_tell": 1}, "mean_difference": -0.045, "mean_absolute_difference_as_percent_of_the_mean_size": 2.0, "mean_absolute_difference_in_changes_between_members_as_percent_of_their_mean_size": null}}}, {"quantity": "Cl 2p3/2 binding energy from the clean face's vacuum level, in eV", "methods_and_checks": ["Plane-wave PAW DFT in VASP 6.6.1, as the difference of total energies with and without a core hole, corrected on a surface for the hole's periodic images. Each functional takes the same structure, which r²SCAN+rVV10 in our DFT code relaxed, mostly from a learned potential's proposal. Each element's binding energies are tied to one measured line, so the functionals' agreement on their size shows little, and it's their changes between members that test them. The runs have a frozen core, and on our test molecules r²SCAN's 2p shifts of Al, Si, P and S were on average 6 to 7% larger than all-electron PySCF's, by up to 0.6 eV, and some metals' were off by as large a share or more. A small shift whose initial- and final-state parts nearly cancel can be off by a larger one. A member with unlike atoms of an element gives the sort that its note names. Unless the quantity names an element, that atom can be of another element from one member to the next, as the one that binds comes first. Outside metals each face has its own zero, its vacuum level, so a change of binding energy between faces includes that of their potentials, and spectra wouldn't show it as it stands. Members can differ in their site and coverage, and their own records have the known errors."], "members": [{"member": "bare monoclinic ZrO₂(-111)", "note": "2p3/2 of Cl in MoO2Cl2, bonded to Mo, and to Zr of the surface; its sort is unchecked against measurements", "r²SCAN": 203.59, "HSE06": 203.68, "PBEsol": 203.66}, {"member": "hydroxylated monoclinic ZrO₂(-111), with 4.5 bridging OH per nm²", "note": "2p3/2 of Cl in MoO2Cl2, bonded to Mo, and to Zr of the surface; its sort is unchecked against measurements", "r²SCAN": 203.04, "HSE06": 203.08, "PBEsol": 203.1}], "agreement": {"margin": 0.1, "all methods": {"on_each_member's_sign": {"agree": 2, "disagree": 0}, "on_each_pair's_order": {"agree": 1, "disagree": 0}}, "HSE06 against r²SCAN": {"on_each_member's_sign": {"agree": 2, "disagree": 0}, "on_each_pair's_order": {"agree": 1, "disagree": 0}, "mean_difference": 0.065, "mean_absolute_difference_as_percent_of_the_mean_size": 0.0, "mean_absolute_difference_in_changes_between_members_as_percent_of_their_mean_size": 9.1}, "PBEsol against r²SCAN": {"on_each_member's_sign": {"agree": 2, "disagree": 0}, "on_each_pair's_order": {"agree": 1, "disagree": 0}, "mean_difference": 0.065, "mean_absolute_difference_as_percent_of_the_mean_size": 0.0, "mean_absolute_difference_in_changes_between_members_as_percent_of_their_mean_size": 1.8}}}, {"quantity": "shift from free MoO2Cl2's Cl bonded to Mo, in eV", "methods_and_checks": ["Plane-wave PAW DFT in VASP 6.6.1, as the difference of total energies with and without a core hole, corrected on a surface for the hole's periodic images. Each functional takes the same structure, which r²SCAN+rVV10 in our DFT code relaxed, mostly from a learned potential's proposal. Each element's binding energies are tied to one measured line, so the functionals' agreement on their size shows little, and it's their changes between members that test them. The runs have a frozen core, and on our test molecules r²SCAN's 2p shifts of Al, Si, P and S were on average 6 to 7% larger than all-electron PySCF's, by up to 0.6 eV, and some metals' were off by as large a share or more. A small shift whose initial- and final-state parts nearly cancel can be off by a larger one. A member with unlike atoms of an element gives the sort that its note names. Unless the quantity names an element, that atom can be of another element from one member to the next, as the one that binds comes first. Outside metals each face has its own zero, its vacuum level, so a change of binding energy between faces includes that of their potentials, and spectra wouldn't show it as it stands. Members can differ in their site and coverage, and their own records have the known errors."], "members": [{"member": "bare monoclinic ZrO₂(-111)", "note": "2p3/2 of Cl in MoO2Cl2, bonded to Mo, and to Zr of the surface; counted from free MoO2Cl2's Cl bonded to Mo; its sort is unchecked against measurements", "r²SCAN": -2.95, "HSE06": -2.91, "PBEsol": -2.91}, {"member": "hydroxylated monoclinic ZrO₂(-111), with 4.5 bridging OH per nm²", "note": "2p3/2 of Cl in MoO2Cl2, bonded to Mo, and to Zr of the surface; counted from free MoO2Cl2's Cl bonded to Mo; its sort is unchecked against measurements", "r²SCAN": -3.51, "HSE06": -3.51, "PBEsol": -3.47}], "agreement": {"margin": 0.1, "all methods": {"on_each_member's_sign": {"agree": 2, "disagree": 0}, "on_each_pair's_order": {"agree": 1, "disagree": 0}}, "HSE06 against r²SCAN": {"on_each_member's_sign": {"agree": 2, "disagree": 0}, "on_each_pair's_order": {"agree": 1, "disagree": 0}, "mean_difference": 0.02, "mean_absolute_difference_as_percent_of_the_mean_size": 0.6, "mean_absolute_difference_in_changes_between_members_as_percent_of_their_mean_size": 7.1}, "PBEsol against r²SCAN": {"on_each_member's_sign": {"agree": 2, "disagree": 0}, "on_each_pair's_order": {"agree": 1, "disagree": 0}, "mean_difference": 0.04, "mean_absolute_difference_as_percent_of_the_mean_size": 1.2, "mean_absolute_difference_in_changes_between_members_as_percent_of_their_mean_size": 0.0}}}, {"quantity": "O 1s binding energy from the clean face's vacuum level, in eV", "methods_and_checks": ["Plane-wave PAW DFT in VASP 6.6.1, as the difference of total energies with and without a core hole, corrected on a surface for the hole's periodic images. Each functional takes the same structure, which r²SCAN+rVV10 in our DFT code relaxed, mostly from a learned potential's proposal. Each element's binding energies are tied to one measured line, so the functionals' agreement on their size shows little, and it's their changes between members that test them. The runs have a frozen core, and on our test molecules r²SCAN's 2p shifts of Al, Si, P and S were on average 6 to 7% larger than all-electron PySCF's, by up to 0.6 eV, and some metals' were off by as large a share or more. A small shift whose initial- and final-state parts nearly cancel can be off by a larger one. A member with unlike atoms of an element gives the sort that its note names. Unless the quantity names an element, that atom can be of another element from one member to the next, as the one that binds comes first. Outside metals each face has its own zero, its vacuum level, so a change of binding energy between faces includes that of their potentials, and spectra wouldn't show it as it stands. Members can differ in their site and coverage, and their own records have the known errors."], "members": [{"member": "bare monoclinic ZrO₂(-111)", "note": "1s of O in MoO2Cl2, bonded to Mo, and to Zr of the surface; its sort is unchecked against measurements", "r²SCAN": 535.77, "HSE06": 535.81, "PBEsol": 535.88}, {"member": "hydroxylated monoclinic ZrO₂(-111), with 4.5 bridging OH per nm²", "note": "1s of O in MoO2Cl2, bonded to Mo, and to Zr of the surface; its sort is unchecked against measurements", "r²SCAN": 535.61, "HSE06": 535.67, "PBEsol": 535.68}], "agreement": {"margin": 0.1, "all methods": {"on_each_member's_sign": {"agree": 2, "disagree": 0}, "on_each_pair's_order": {"agree": 1, "disagree": 0}}, "HSE06 against r²SCAN": {"on_each_member's_sign": {"agree": 2, "disagree": 0}, "on_each_pair's_order": {"agree": 1, "disagree": 0}, "mean_difference": 0.05, "mean_absolute_difference_as_percent_of_the_mean_size": 0.0, "mean_absolute_difference_in_changes_between_members_as_percent_of_their_mean_size": 12.5}, "PBEsol against r²SCAN": {"on_each_member's_sign": {"agree": 2, "disagree": 0}, "on_each_pair's_order": {"agree": 1, "disagree": 0}, "mean_difference": 0.09, "mean_absolute_difference_as_percent_of_the_mean_size": 0.0, "mean_absolute_difference_in_changes_between_members_as_percent_of_their_mean_size": 25.0}}}, {"quantity": "shift from free MoO2Cl2's O bonded to Mo, in eV", "methods_and_checks": ["Plane-wave PAW DFT in VASP 6.6.1, as the difference of total energies with and without a core hole, corrected on a surface for the hole's periodic images. Each functional takes the same structure, which r²SCAN+rVV10 in our DFT code relaxed, mostly from a learned potential's proposal. Each element's binding energies are tied to one measured line, so the functionals' agreement on their size shows little, and it's their changes between members that test them. The runs have a frozen core, and on our test molecules r²SCAN's 2p shifts of Al, Si, P and S were on average 6 to 7% larger than all-electron PySCF's, by up to 0.6 eV, and some metals' were off by as large a share or more. A small shift whose initial- and final-state parts nearly cancel can be off by a larger one. A member with unlike atoms of an element gives the sort that its note names. Unless the quantity names an element, that atom can be of another element from one member to the next, as the one that binds comes first. Outside metals each face has its own zero, its vacuum level, so a change of binding energy between faces includes that of their potentials, and spectra wouldn't show it as it stands. Members can differ in their site and coverage, and their own records have the known errors."], "members": [{"member": "bare monoclinic ZrO₂(-111)", "note": "1s of O in MoO2Cl2, bonded to Mo, and to Zr of the surface; counted from free MoO2Cl2's O bonded to Mo; its sort is unchecked against measurements", "r²SCAN": -2.63, "HSE06": -2.64, "PBEsol": -2.59}, {"member": "hydroxylated monoclinic ZrO₂(-111), with 4.5 bridging OH per nm²", "note": "1s of O in MoO2Cl2, bonded to Mo, and to Zr of the surface; counted from free MoO2Cl2's O bonded to Mo; its sort is unchecked against measurements", "r²SCAN": -2.79, "HSE06": -2.77, "PBEsol": -2.79}], "agreement": {"margin": 0.1, "all methods": {"on_each_member's_sign": {"agree": 2, "disagree": 0}, "on_each_pair's_order": {"agree": 1, "disagree": 0}}, "HSE06 against r²SCAN": {"on_each_member's_sign": {"agree": 2, "disagree": 0}, "on_each_pair's_order": {"agree": 1, "disagree": 0}, "mean_difference": 0.005, "mean_absolute_difference_as_percent_of_the_mean_size": 0.6, "mean_absolute_difference_in_changes_between_members_as_percent_of_their_mean_size": 18.8}, "PBEsol against r²SCAN": {"on_each_member's_sign": {"agree": 2, "disagree": 0}, "on_each_pair's_order": {"agree": 1, "disagree": 0}, "mean_difference": 0.02, "mean_absolute_difference_as_percent_of_the_mean_size": 0.7, "mean_absolute_difference_in_changes_between_members_as_percent_of_their_mean_size": 25.0}}}, {"quantity": "shift from the substrate's own line, of a surface atom that the species has changed, in eV", "methods_and_checks": ["Plane-wave PAW DFT in VASP 6.6.1, as the difference of total energies with and without a core hole, corrected on a surface for the hole's periodic images. Each functional takes the same structure, which r²SCAN+rVV10 in our DFT code relaxed, mostly from a learned potential's proposal. Each element's binding energies are tied to one measured line, so the functionals' agreement on their size shows little, and it's their changes between members that test them. The runs have a frozen core, and on our test molecules r²SCAN's 2p shifts of Al, Si, P and S were on average 6 to 7% larger than all-electron PySCF's, by up to 0.6 eV, and some metals' were off by as large a share or more. A small shift whose initial- and final-state parts nearly cancel can be off by a larger one. A member with unlike atoms of an element gives the sort that its note names. Unless the quantity names an element, that atom can be of another element from one member to the next, as the one that binds comes first. Outside metals each face has its own zero, its vacuum level, so a change of binding energy between faces includes that of their potentials, and spectra wouldn't show it as it stands. Members can differ in their site and coverage, and their own records have the known errors."], "members": [{"member": "bare monoclinic ZrO₂(-111)", "note": "3d5/2 of surface Zr bonded to 6 O, and to O of the species; its sort is unchecked against measurements", "r²SCAN": -0.07, "HSE06": -0.06, "PBEsol": -0.08}, {"member": "hydroxylated monoclinic ZrO₂(-111), with 4.5 bridging OH per nm²", "note": "3d5/2 of surface Zr bonded to 6 O, and to O of the species; its sort is unchecked against measurements", "r²SCAN": 0.12, "HSE06": 0.14, "PBEsol": 0.11}], "agreement": {"margin": 0.1, "all methods": {"on_each_member's_sign": {"agree": 1, "disagree": 0, "too_close_to_tell": 1}, "on_each_pair's_order": {"agree": 1, "disagree": 0}}, "HSE06 against r²SCAN": {"on_each_member's_sign": {"agree": 1, "disagree": 0, "too_close_to_tell": 1}, "on_each_pair's_order": {"agree": 1, "disagree": 0}, "mean_difference": 0.015, "mean_absolute_difference_as_percent_of_the_mean_size": null, "mean_absolute_difference_in_changes_between_members_as_percent_of_their_mean_size": 5.3}, "PBEsol against r²SCAN": {"on_each_member's_sign": {"agree": 1, "disagree": 0, "too_close_to_tell": 1}, "on_each_pair's_order": {"agree": 1, "disagree": 0}, "mean_difference": -0.01, "mean_absolute_difference_as_percent_of_the_mean_size": null, "mean_absolute_difference_in_changes_between_members_as_percent_of_their_mean_size": 0.0}}}]}